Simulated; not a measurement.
{"formula": "RbBiTe2", "space_group": "R-3m", "property": "lattice thermal conductivity", "of": {"temperature_K": 600}, "method": {"name": "the phonons' Boltzmann equation with three-phonon, four-phonon and isotope scattering, and wave-like tunnelling between branches, on forces from r²SCAN+rVV10", "program": "The DFT code, phono3py 4.13 and FourPhonon 1.3, with our own scripts for the force constants", "known_error": "In our tests near 300 K, some in PBEsol, crystals that were too anharmonic for this method or had imaginary modes came out at 0.3 to 4 times the measured value."}, "notes": ["The crystal is taken as perfectly ordered, and any mixing of its elements on one kind of site, as in a solid solution, would usually lower the conductivity, and greatly if their masses differ widely.", "Wavevectors q are in the reciprocal axes of the conventional cell.", "The vibrations are calculated without spin–orbit coupling, which can shift them with such heavy atoms.", "The remaining notes are on the crystal's structure and ground state.", "Without spin–orbit coupling, the gap in r²SCAN+rVV10 of a compound of Pb, Bi or Po can be far wider than the real one, as it is in PbTe and Bi₂Te₃.", "With spin–orbit coupling a gap in r²SCAN+rVV10 is usually too narrow, so it needn't be nearer the real one than the gap without."], "caution": "Some of these results are doubtful; see the notes after them.", "structure": {"cell": {"a": 4.558, "c": 25.507}, "sites": [["Rb", "3a", 0, 0, 0], ["Bi", "3b", 0, 0, 0.5], ["Te", "6c", 0, 0, 0.2352]], "relaxed_in": "r²SCAN+rVV10", "starting_structure": "a calculated one, made by putting other elements into a structure from the Materials Project or the Crystallography Open Database and relaxing it with the learned potential PET-OMat"}, "values": {"conductivity_W_per_m_K": null}, "ground_state": {"method": "r²SCAN+rVV10", "program": "dft", "energy_above_hull_meV_per_atom": 0, "magnetic_order": "none"}, "notes_on_the_results": {"notes": ["The conductivity isn't settled, since in displacements as large as thermal motion's at 600 K the cubic forces are 35.3% of the harmonic ones, and we trust force constants of the lattice at rest only up to 30%. Its phonons' widths are on average 7.4% of their frequencies. The fitted force constants give no imaginary phonon.", "The solution itself came to 0.83 W/(m K), as a mean over directions. That and the figures below may be far off, and count as no values. In our tests, crystals that were too anharmonic mostly came out at 0.4 to 0.9 times their measured conductivities, but CuI at 4 times. The force constants were fitted to the forces in 108 randomly displaced supercells, with Born charges found by perturbation theory with r²SCAN.", "By direction, the solution came to 0.88 W/(m K) in the plane of a and b, and 0.74 along c.", "The heat capacity is 1.08 MJ/(m³ K). In displacements as large as classical thermal motion's, the cubic forces are 35% of the harmonic ones. The strongest bonds set that figure, which says little of a loosely held atom. Over all the modes, most of which carry little heat, the phonons' widths are on average 7.4% of their frequencies. Four-phonon collisions make 20% of the scattering of those that carry the heat.", "Half of the heat is carried by phonons below 37 cm⁻¹, and nine tenths below 87, in a spectrum that reaches 143. Half is carried by free paths of over 4.5 nm, in modes that hold 5.6% of the heat capacity. Half is carried by phonons that are faster than 1.4 km/s, and half by those that live longer than 3.3 ps. These medians follow whichever modes still carry the heat, so more scattering can raise them.", "By frequency, in steps of 20 cm⁻¹ from zero, the shares of the heat are 25, 30, 16, 15, 9 and 4%, with 1% above 120. By branch, counted from the lowest at each wavevector, the first 6 carry 26, 23, 20, 4, 6 and 6%, and the other 6 together 16%.", "These are the 8 modes with the largest shares of the heat on this mesh of 3,969 wavevectors, each with its number of equivalent wavevectors, its frequency, speed and lifetime, and their joint share: branch 2 at q = (1/21, 0, 1/3), ×6, 10 cm⁻¹, 1.8 km/s, 76 ps, 2.5%; branch 1 at q = (0, 1/21, 1/3), ×6, 10 cm⁻¹, 1.8 km/s, 64 ps, 2.1%; branch 3 at q = (1/21, 0, 0), ×6, 13 cm⁻¹, 3.2 km/s, 18 ps, 2.0%; branch 2 at q = (1/21, 0, 0), ×6, 7 cm⁻¹, 2.0 km/s, 41 ps, 1.7%; branch 3 at q = (0, 0, 1/3), ×2, 12 cm⁻¹, 2.8 km/s, 41 ps, 1.4%; branch 2 at q = (1/21, 1/21, 1/3), ×12, 15 cm⁻¹, 2.1 km/s, 15 ps, 1.1%; branch 1 at q = (1/21, 1/21, 1/3), ×12, 12 cm⁻¹, 2.1 km/s, 15 ps, 1.1%; branch 1 at q = (1/21, 0, 1/3), ×6, 8 cm⁻¹, 1.3 km/s, 59 ps, 1.0%. The modes nearest Γ also stand for the longer waves that the mesh misses, so their shares, and those of the lowest frequencies, depend on the mesh. The four-phonon rates are sampled at random, so the lifetime and share of a mode that is scattered mostly that way can be far off.", "It would be 24% higher without four-phonon scattering, the same with one isotope of each element, and 1% lower by relaxation times, which treat every collision as resisting the flow. Tunnelling between modes gives 20% of it, or 0.16 W/(m K), which is left out of the shares of the heat above. Our own correction for the longest sound waves, which phono3py's mesh samples poorly, gives 5% of the conductivity. In grains of 100 nm, whose walls scatter every phonon, it is 0.75 W/(m K), or 90% as much. That includes 0.16 W/(m K) of tunnelling, which was calculated again with the walls' scattering added to the modes' widths. Of the heat in those grains, tunnelling aside, half is carried below 40 cm⁻¹ and nine tenths below 89, and the lowest three branches carry 64%. With tunnelling, the conductivity within such a grain is 0.81 W/(m K) along a, 0.81 along b and 0.64 along c. Tunnelling isn't calculated again for the mean values without four-phonon scattering and with one isotope of each element, but is held at 0.16 W/(m K).", "By the fitted force constants, the lowest optical mode at Γ is 52 cm⁻¹, moving the atoms mostly perpendicular to c, with 48% of its kinetic energy on Bi and 47% on Rb; and the lowest mode of the waves that double the cell, at q = (0, 0, 3/2), is 24 cm⁻¹, moving the atoms mostly perpendicular to c, with 64% of its kinetic energy on Bi and 36% on Te. Under 40 cm⁻¹ the fit can be off by tens of cm⁻¹, and can hide a weak instability. A mode can be low because its atoms are heavy, so these shares needn't show which atom is held most loosely.", "At 600 K its phonons are strongly damped. Heat then also shifts their frequencies, which is left out, and can change the value by a third or more.", "A separate calculation of its harmonic spectrum, by frozen waves, found no imaginary mode at its own wavevectors."]}, "run_times": {"this_property": ["Drawing of randomly displaced supercells: 1 s on 4 vCPUs (AMD EPYC).", "r²SCAN+rVV10 single point, 95 runs: from 6 s (16 atoms, 2×2×2 k-mesh) to 88 s (28 atoms, 2×2×2 k-mesh) on 4 vCPUs, summing to 43 min.", "r²SCAN+rVV10 single point, 17 runs: from 6 s to 14 s (both of those: 32 atoms, 2×2×2 k-mesh) on 16 vCPUs, summing to 3.0 min.", "r²SCAN DFPT permittivity and Born charges with their ground state (4 atoms, 108 k-points, 256-point k-mesh for the density and further k-points of its own for the field's response): 96 s on 4 vCPUs (Intel Xeon Platinum 8375C).", "phono3py and FourPhonon, phonon Boltzmann transport with three-phonon scattering and randomly sampled four-phonon processes, after a fit of force constants to given forces (4 atoms, 3,969 three-phonon q-points): 3.2 min on 16 vCPUs (AMD EPYC).", "Together these used 4.6 vCPU-hours."]}}